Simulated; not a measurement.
{"material": "an amorphous solid of 61.0% B₂O₃, 30.0% BaO, 9.0% Al₂O₃ by moles", "nominal_atomic_percent": {"Al": 4.39, "B": 29.76, "Ba": 7.32, "O": 58.54}, "how_its_cells_were_made": "The learned potential PET-MAD-S 1.6 cooled 6 melts of about 100 atoms (starting temperature 2700 to 3000 K) at 73 to 82 K/ps, with its pressure corrected to DFT's, to 45% of their starting temperature, and then to 300 K in a few ps. VASP, in r²SCAN+rVV10 without spin, then relaxed each glass's atoms and volume at 0 K. Springs kept the hot anions from pairing. So fast a quench leaves more disorder than a real glass has, and the composition may really crystallise or unmix.", "caution": "Some of these results are doubtful; see the notes after them.", "cells": 6, "density": {"method": "The volume that VASP's r²SCAN+rVV10 gave after the learned potential's quench.", "known_error": "It was 4% from the measured density (root mean square) in 45 oxide glasses and dense films.", "g_per_cm3": 3.06}, "thermal_conductivity": {"method": "Calculated by the harmonic theory of Allen and Feldman, in r²SCAN+rVV10 without spin, by our plane-wave PAW DFT code. That relaxed each cell's atoms again at its volume, to 0.003 eV/Å, and found its force constants by perturbation theory, at 500 eV and Γ. They were interpolated to 4×4×4 wavevectors, with the long-ranged forces of the Born charges. A mode's diffusivity sums its couplings to the others by the heat flux, and we gave that sum's delta function a Gaussian's standard deviation of 1.8 meV, which is four spacings of the lower half of the modes. The modes have Bose–Einstein statistics, and the structure is frozen at every temperature. Anharmonicity, the long free paths of sound waves, any electrons' heat and a film's interfaces are left out.", "known_error": "It usually reads low, and it failed its check on films. For about 55 bulk oxide glasses at room temperature, it gave a median 0.8 of the measured value, and 0.65 to 1.1 for eight in ten. About a quarter of those were measured as diffusivities, which we multiplied by our own heat capacities. For 19 oxide and nitride films the median was 0.8 too, but that range was 0.5 to 1.6, and it predicted the changes between one laboratory's films no better than assuming none. In–Zn and In–Ga–Zn oxides read 0.45 to 0.75, and no oxide of Hf or Zr could be checked. Other temperatures are nearly unchecked, and the cold values can be much lower still, as Si₃N₄'s was at 100 K.", "numerical_tests": "In tests on three to fourteen oxide cells each, other k-points, a higher cutoff or HSE06 moved the value at 300 K by under 2%. Twice the atoms moved Al₂O₃'s by 2%, and SiO₂'s by −1 ± 8%. VASP's force constants, with our own sum, agreed within 3% in two cells.", "cautions": ["Some of these results are doubtful; see the notes after them."], "at_300_k_w_per_m_k": 0.528, "its_standard_error_over_the_cells": 0.01, "by_cell_at_300_k_w_per_m_k": {"1": 0.515, "2": 0.511, "3": 0.523, "4": 0.502, "5": 0.542, "6": 0.572}, "thermal_diffusivity_at_300_k_mm2_per_s": 0.29, "by_temperature_w_per_m_k": {"100 K": 0.29, "150 K": 0.371, "200 K": 0.434, "250 K": 0.485, "300 K": 0.528, "400 K": 0.593, "500 K": 0.64, "600 K": 0.674}, "notes_on_the_results": {"cautions": ["In cells 1, 4 and 5, some interpolated modes away from Γ are imaginary, and are left out."]}}, "minimum_thermal_conductivity": {"method": "Cahill and Pohl's formula, for comparison, with the speeds of sound from Voigt's averages of VASP's r²SCAN+rVV10 elastic constants. For those a learned potential proposed how the ions follow a strain.", "known_error": "For about 75 oxides and nitrides, the value at 300 K was a median 1.0 times the measured one, and 0.7 to 1.6 for eight in ten. Such cells' Young's moduli average about a fifth under the measured ones, so the speeds are probably a tenth low.", "longitudinal_and_transverse_speeds_km_per_s": [4.41, 2.41], "at_300_k_w_per_m_k": 0.85, "at_high_temperature_w_per_m_k": 0.93}, "thermodynamics": {"method": "Our harmonic sums over the same r²SCAN+rVV10 modes of our DFT code, at constant volume.", "known_error": "They weren't checked against measurements. They leave out anharmonicity, expansion, the glass transition and the configurational entropy.", "heat_capacity_j_per_g_k": {"100 K": 0.258, "150 K": 0.36, "200 K": 0.448, "250 K": 0.526, "300 K": 0.594, "400 K": 0.704, "500 K": 0.784, "600 K": 0.842}, "vibrational_entropy_at_300_k_j_per_k_and_mole_of_atoms": 15.8, "zero_point_energy_mev_per_atom": 113.0}, "vibrations": {"method": "Our sums over the same harmonic r²SCAN+rVV10 modes and Allen–Feldman diffusivities of our DFT code, with the cells pooled. A participation ratio is 1 where all atoms share a mode's energy equally.", "known_error": "They weren't checked against measurements. In four cells of various glasses, VASP's wavenumbers agreed within about 5 cm⁻¹ (root mean square). So small a cell describes the lowest band poorly, and overstates a localised mode's participation ratio.", "columns": ["per cent of the modes", "their mean diffusivity in mm²/s", "per cent of the conductivity at 300 K", "their mean participation ratio at Γ", "per cent of the infrared intensity at Γ, by the Born charges of every cell"], "by_wavenumber_per_cm": {"0 to 100": [10.3, 0.465, 28.8, 0.19, 0.6], "100 to 200": [14.1, 0.322, 26.3, 0.31, 1.9], "200 to 300": [9.0, 0.271, 13.2, 0.3, 1.2], "300 to 400": [6.8, 0.256, 8.4, 0.31, 1.3], "400 to 500": [6.7, 0.213, 6.0, 0.3, 1.7], "500 to 600": [7.1, 0.217, 5.4, 0.31, 3.1], "600 to 700": [8.8, 0.187, 4.7, 0.28, 4.3], "700 to 800": [8.2, 0.165, 3.2, 0.25, 6.3], "800 to 900": [3.6, 0.202, 1.3, 0.22, 4.4], "900 to 1000": [3.9, 0.185, 1.0, 0.19, 5.5], "1000 to 1100": [3.6, 0.128, 0.5, 0.17, 7.6], "1100 to 1200": [3.1, 0.135, 0.3, 0.11, 13.2], "1200 to 1300": [3.7, 0.164, 0.3, 0.12, 13.0], "1300 to 1400": [4.6, 0.167, 0.3, 0.12, 16.1], "1400 to 1500": [4.6, 0.273, 0.4, 0.14, 15.9], "1500 to 1600": [1.6, 0.22, 0.1, 0.1, 2.6], "1900 to 2000": [0.2, 0.019, 0.0, 0.02, 0.8], "2000 to 2100": [0.1, 0.034, 0.0, 0.02, 0.5]}}, "dielectric_response": {"method": "Perturbation theory in r²SCAN+rVV10 by our DFT code, on a shifted 2×2×2 mesh, with the ions' part from the harmonic modes at Γ. One soft mode can dominate that part in a cell, so these are medians over every cell.", "known_error": "These weren't themselves checked against measurements. In 356 oxide cells both constants were a median 2% above those of a method in VASP, whose static constant erred by about 25% against measured oxides. That one was 1.6 to 1.8 times too high for five of nine films with much La or Zr, and only 0.4 to 0.6 of the four highest measured constants, those of Nb₂O₅, SrTa₂O₆, LaLuO₃ and a bismuth borate.", "electronic_dielectric_constant": 2.5, "static_dielectric_constant": 6.58, "mean_born_charges_e": {"Al": 2.76, "B": 2.18, "Ba": 2.62, "O": -1.65}}, "notes_on_the_results": {"caution": ["In these cells, as last relaxed in r²SCAN+rVV10 by our DFT code, boron has only two neighbours within 2 Å at 5 of 178 sites. The learned potential's fast quench often leaves such atoms, which a real glass needn't have. In r²SCAN+rVV10, cells with them typically have a harmonic mode at 1,800 to 2,100 cm⁻¹, which cells without them lack."]}, "run_times": ["r²SCAN+rVV10 relaxation, perturbation theory with a field and Allen–Feldman sums in our DFT code, 6 runs (99 to 101 atoms): 340 to 417 s each on 16 vCPUs (AMD EPYC)."]}